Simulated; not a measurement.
{"formula": "Ba(IO3)2·H2O", "space_group": "C2/c", "property": "phonon spectrum", "method": {"name": "harmonic phonons by finite displacements in r²SCAN", "program": "Our DFT code for the forces and phonopy 4.13 for the dynamical matrices, with our own scripts for the force constants, their interpolation and the sums", "known_error": "In our tests of r²SCAN, 11 of 136 crystals with a measured structure had an imaginary mode, and in 7 crystals whose lowest mode was at 20i to 73i cm⁻¹, VASP's lay within 9 cm⁻¹ of it. Those tests had phonopy's usual interpolation, and not this one, which hasn't been tested against measurement. It's least sure for the softest sound waves, which it can make too stiff or too soft, above all in layers, chains or molecules."}, "notes": ["The force constants are from frozen waves at 6 distinct wavevectors, on a superlattice that is at least 15 Å across.", "The LO–TO splitting is from Born charges and ε∞ found by perturbation theory in our DFT code with r²SCAN.", "The optical frequencies at Γ are without the shift of the longitudinal modes.", "The zone's boundary is listed only where a wave doubles the cell.", "A negative frequency is an imaginary one.", "Wavevectors q are in the reciprocal axes of the conventional cell.", "The values leave out spin–orbit coupling.", "The remaining notes are on the crystal's structure and ground state.", "The gap in r²SCAN is typically 20 to 30% too narrow, by our tests."], "caution": "Some of these results are doubtful; see the notes after them.", "structure": {"cell": {"a": 13.22, "b": 8.024, "c": 9.031, "beta": 131.3}, "sites": [["Ba", "4e", 0, 0.14, 0.25], ["H", "8f", 0.033, 0.2647, 0.8625], ["I", "8f", 0.1861, 0.4641, 0.6961], ["O", "4e", 0, 0.8045, 0.25], ["O", "8f", 0.0871, 0.3444, 0.0926], ["O", "8f", 0.1467, 0.0493, 0.6335], ["O", "8f", 0.1847, 0.4076, 0.5007]], "relaxed_in": "r²SCAN", "starting_structure": "a measured one from the Crystallography Open Database"}, "values": {"has_imaginary_modes": true, "most_imaginary_frequency_cm-1": -30, "most_imaginary_at": "q = (1/2, 1/2, 0)", "highest_frequency_cm-1": 3600, "optical_frequencies_at_gamma_cm-1": [-17, -15, 43, 64, 68, 68, 68, 80, 82, 87, 93, 98, 99, 102, 110, 111, 123, 124, 132, 137, 152, 153, 154, 157, 165, 183, 183, 183, 193, 227, 241, 256, 266, 307, 313, 319, 329, 337, 337, 346, 362, 370, 373, 374, 383, 519, 537, 623, 628, 703, 712, 737, 745, 746, 754, 758, 767, 789, 796, 808, 814, 820, 827, 1590, 1593, 3510, 3513, 3582, 3584], "highest_longitudinal_frequency_at_gamma_cm-1": 3600, "frequencies_at_zone_boundary_cm-1": {"q = (1/2, 1/2, 0)": [-30, 37, 43, 48, 50, 59, 65, 69, 71, 72, 76, 83, 86, 89, 96, 96, 103, 104, 118, 121, 131, 132, 134, 143, 143, 157, 159, 179, 180, 182, 205, 209, 224, 240, 257, 260, 314, 320, 321, 331, 338, 344, 346, 353, 369, 371, 380, 387, 525, 537, 627, 631, 710, 710, 737, 741, 747, 756, 762, 776, 794, 801, 817, 818, 824, 832, 1590, 1591, 3513, 3513, 3584, 3586], "q = (1, 0, 0)": [-14, 8, 42, 48, 55, 60, 66, 73, 74, 83, 88, 89, 91, 93, 101, 104, 105, 106, 107, 110, 110, 124, 133, 138, 145, 151, 163, 185, 186, 193, 209, 221, 223, 231, 258, 267, 310, 312, 319, 331, 338, 341, 349, 350, 365, 373, 374, 396, 531, 536, 625, 643, 708, 713, 732, 741, 752, 752, 764, 767, 793, 806, 806, 817, 821, 851, 1590, 1591, 3511, 3514, 3585, 3590], "q = (0, 0, 1/2)": [-13, -13, 42, 42, 49, 49, 71, 71, 82, 82, 85, 85, 91, 91, 98, 98, 100, 100, 103, 103, 123, 123, 145, 145, 154, 154, 171, 171, 180, 180, 200, 200, 233, 233, 263, 263, 309, 309, 334, 334, 339, 339, 348, 348, 372, 372, 382, 382, 527, 527, 634, 634, 712, 712, 736, 736, 751, 751, 780, 780, 795, 795, 811, 811, 839, 839, 1591, 1591, 3513, 3513, 3590, 3590], "q = (1, 0, 1/2)": [-8, -8, 34, 34, 58, 58, 63, 63, 76, 76, 79, 79, 91, 91, 97, 97, 105, 105, 120, 120, 124, 124, 143, 143, 148, 148, 170, 170, 191, 191, 193, 193, 227, 227, 262, 262, 310, 310, 331, 331, 332, 332, 349, 349, 376, 376, 386, 386, 537, 537, 626, 626, 707, 707, 736, 736, 761, 761, 784, 784, 789, 789, 815, 815, 827, 827, 1591, 1591, 3511, 3511, 3583, 3583], "q = (1/2, 1/2, 1/2)": [20, 25, 35, 43, 52, 54, 59, 65, 71, 74, 78, 82, 89, 92, 94, 95, 102, 108, 115, 121, 124, 128, 134, 137, 144, 160, 164, 179, 186, 188, 190, 194, 230, 235, 258, 259, 312, 318, 327, 332, 335, 338, 353, 353, 372, 372, 378, 394, 529, 534, 624, 633, 706, 713, 739, 740, 747, 755, 776, 782, 787, 796, 812, 818, 828, 829, 1590, 1591, 3511, 3515, 3585, 3587]}, "dispersion_cm-1": {"(ζ, 0, 0)": {"ζ = 0": [-15, 0, 0, 0, 10, 43, 64, 68, 69, 74, 80, 87, 93, 93, 99, 102, 110, 110, 111, 123, 130, 132, 137, 152, 154, 157, 165, 173, 183, 183, 192, 193, 229, 241, 256, 266, 307, 313, 328, 329, 337, 345, 346, 362, 370, 374, 375, 383, 525, 537, 628, 638, 703, 712, 737, 745, 750, 754, 767, 785, 789, 796, 808, 820, 827, 847, 1590, 1593, 3510, 3513, 3584, 3586], "ζ = 1/2*": [-14, 8, 29, 37, 56, 58, 64, 68, 76, 79, 84, 88, 89, 91, 92, 96, 100, 109, 112, 118, 121, 130, 136, 149, 150, 162, 167, 172, 178, 193, 200, 207, 227, 236, 257, 267, 307, 312, 330, 333, 334, 340, 350, 350, 368, 375, 378, 387, 527, 536, 625, 640, 709, 710, 737, 737, 751, 755, 766, 778, 792, 802, 812, 814, 824, 849, 1590, 1592, 3512, 3512, 3585, 3586], "ζ = 1": [-14, 8, 42, 48, 55, 60, 66, 73, 74, 83, 88, 89, 91, 93, 101, 104, 105, 106, 107, 110, 110, 124, 133, 138, 145, 151, 163, 185, 186, 193, 209, 221, 223, 231, 258, 267, 310, 312, 319, 331, 338, 341, 349, 350, 365, 373, 374, 396, 531, 536, 625, 643, 708, 713, 732, 741, 752, 752, 764, 767, 793, 806, 806, 817, 821, 851, 1590, 1591, 3511, 3514, 3585, 3590]}, "(0, ζ, 0)": {"ζ = 0": [-17, -15, 0, 0, 0, 43, 64, 68, 68, 69, 80, 83, 93, 94, 98, 99, 102, 110, 122, 123, 124, 132, 138, 152, 153, 154, 157, 165, 183, 183, 192, 193, 227, 241, 261, 266, 313, 319, 329, 331, 337, 337, 346, 366, 370, 373, 374, 388, 519, 537, 623, 628, 706, 712, 737, 745, 746, 758, 767, 775, 796, 796, 814, 816, 820, 827, 1590, 1593, 3510, 3521, 3582, 3584], "ζ = 5/12*": [-33, 24, 38, 49, 50, 56, 60, 62, 69, 72, 77, 83, 83, 90, 91, 101, 106, 113, 118, 120, 125, 133, 135, 144, 144, 147, 165, 175, 177, 192, 200, 207, 223, 238, 258, 261, 316, 317, 331, 332, 333, 342, 343, 360, 369, 372, 374, 392, 523, 536, 622, 633, 707, 713, 739, 741, 747, 760, 760, 771, 796, 800, 812, 818, 824, 832, 1589, 1592, 3511, 3518, 3583, 3585], "ζ = 1/2*": [-32, 28, 42, 52, 56, 56, 62, 66, 69, 73, 75, 83, 83, 90, 91, 101, 104, 115, 116, 120, 125, 129, 137, 140, 143, 147, 164, 178, 180, 191, 204, 209, 223, 237, 257, 260, 315, 318, 329, 333, 333, 342, 344, 359, 368, 372, 373, 393, 524, 536, 623, 635, 707, 713, 739, 739, 747, 758, 761, 770, 796, 801, 812, 818, 822, 836, 1589, 1592, 3511, 3517, 3583, 3586], "ζ = 1": [-14, 8, 42, 48, 55, 60, 66, 73, 74, 83, 88, 89, 91, 93, 101, 104, 105, 106, 107, 110, 110, 124, 133, 138, 145, 151, 163, 185, 186, 193, 209, 221, 223, 231, 258, 267, 310, 312, 319, 331, 338, 341, 349, 350, 365, 373, 374, 396, 531, 536, 625, 643, 708, 713, 732, 741, 752, 752, 764, 767, 793, 806, 806, 817, 821, 851, 1590, 1591, 3511, 3514, 3585, 3590]}, "(0, 0, ζ)": {"ζ = 0": [-15, 0, 0, 0, 18, 43, 64, 68, 68, 69, 80, 85, 87, 93, 99, 102, 104, 110, 111, 123, 132, 134, 137, 152, 154, 157, 160, 165, 183, 183, 192, 193, 229, 241, 256, 266, 307, 313, 329, 331, 337, 339, 346, 362, 370, 374, 383, 384, 520, 537, 628, 634, 703, 712, 737, 745, 747, 754, 767, 789, 793, 796, 808, 820, 827, 845, 1590, 1593, 3510, 3513, 3584, 3600], "ζ = 1/12*": [-15, 7, 11, 16, 19, 45, 63, 67, 69, 70, 80, 85, 87, 94, 98, 102, 105, 110, 110, 122, 131, 133, 138, 152, 154, 158, 160, 166, 180, 187, 192, 194, 230, 240, 257, 266, 307, 313, 330, 331, 337, 339, 346, 361, 369, 374, 383, 384, 520, 537, 628, 634, 703, 713, 737, 744, 747, 754, 768, 789, 793, 796, 808, 820, 828, 845, 1590, 1592, 3510, 3513, 3584, 3599], "ζ = 1/4*": [-14, -5, 22, 29, 52, 55, 58, 63, 73, 75, 78, 85, 87, 93, 96, 101, 105, 107, 107, 117, 127, 129, 140, 151, 154, 157, 162, 169, 177, 188, 195, 196, 231, 237, 258, 266, 308, 311, 332, 332, 336, 341, 344, 357, 369, 376, 380, 384, 522, 534, 630, 634, 706, 713, 735, 741, 749, 753, 771, 787, 793, 796, 808, 817, 832, 844, 1590, 1592, 3511, 3513, 3585, 3597], "ζ = 1/2": [-13, -13, 42, 42, 49, 49, 71, 71, 82, 82, 85, 85, 91, 91, 98, 98, 100, 100, 103, 103, 123, 123, 145, 145, 154, 154, 171, 171, 180, 180, 200, 200, 233, 233, 263, 263, 309, 309, 334, 334, 339, 339, 348, 348, 372, 372, 382, 382, 527, 527, 634, 634, 712, 712, 736, 736, 751, 751, 780, 780, 795, 795, 811, 811, 839, 839, 1591, 1591, 3513, 3513, 3590, 3590]}}, "density_of_states": {"bin_width_cm-1": 200, "percent_of_modes": [42, 24, 3, 16, 6, 0, 0, 3, 0, 0, 0, 0, 0, 0, 0, 0, 0, 6], "percent_imaginary": 1.3}, "mean_frequency_cm-1": null, "zero_point_energy_meV_per_atom": null, "vibrational_entropy_J_per_K_mol_atoms": null, "isochoric_heat_capacity_J_per_K_mol_atoms": null}, "ground_state": {"method": "r²SCAN", "program": "our DFT code", "energy_above_hull_meV_per_atom": 0, "magnetic_order": "none"}, "notes_on_the_results": {"notes": ["For the interpolation, each force constant, apart from the dipoles' part, which is summed by Ewald's method, is shared among its pair's periodic images, with weights that fall as the seventh power of their distance, and the shares are then adjusted to meet Born and Huang's conditions of rotational invariance and zero stress. That leaves the modes at the superlattice's own wavevectors as they were calculated.", "There are imaginary modes at 5 of the 6 wavevectors that were calculated. The lowest calculated mode is 30i cm⁻¹ at q = (1/2, 1/2, 0). It has 79% of its kinetic energy on O and 14% on I. O moves furthest. So the crystal would distort at 0 K, unless zero-point motion prevents it. Heat can make such a structure stable, which harmonic phonons can't show.", "The sums over the modes don't count as values, since they need every mode to be real. With every imaginary mode, which is 1.3% of all, taken as a real one of the same size, the sums over the zone give a mean frequency of 543 cm⁻¹, a zero-point energy of 101.0 meV per atom, and at 298 K an entropy of 24.9 and a heat capacity of 17.8 J/(K·mol of atoms). The lowest gap in the spectrum runs from 241 to 256 cm⁻¹.", "The dispersion's lines are in the reciprocal axes of the conventional cell, and run from Γ up to the wave that doubles the primitive cell. A point with * is interpolated, which is least sure for the lowest branches, and can make a real mode imaginary, or an imaginary one real. At ζ = 0 the longitudinal modes have their shift for that direction. A mode with * that lies below the lowest calculated one may be the interpolation's own error."]}, "run_times": {"this_property": ["Our DFT code, r²SCAN single point, 39 runs (24 atoms, 32 k-points): 14 to 28 s each on 4 vCPUs (AMD EPYC), summing to 13 min.", "Our DFT code, r²SCAN single point, 129 runs (48 atoms, 16 k-points): 12 to 24 s each on 16 vCPUs, summing to 36 min.", "Our DFT code, r²SCAN DFPT permittivity and Born charges with their ground state (24 atoms, 3×3×3 k-mesh, further k-points of its own for the field's response): 21 s on 16 vCPUs (AMD EPYC).", "phonopy, phonon spectrum and thermal properties from given force constants (24 atoms): 10 s on 4 vCPUs (AMD EPYC).", "phonopy, phonon spectrum and thermal properties from given force constants (24 atoms): 2.2 min on 1 vCPU (Intel Xeon).", "phonopy, phonon density of states from given force constants (24 atoms): 45 s on 1 vCPU (Intel Xeon).", "phonopy, phonon dispersion from given force constants (24 atoms): 1 s on 1 vCPU (Intel Xeon).", "Together these used 11 vCPU-hours."]}}